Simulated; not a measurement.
{"formula": "BaZrN2", "space_group": "P4/nmm", "property": "point defect", "of": {"defect": "Ba vacancy"}, "method": {"name": "HSE06 supercell at one k-point, with the atoms held where r²SCAN left them after a search in PBEsol, and corrected for its size", "program": "VASP 6.6.1, with our DFT code for the band gap and the permittivities, and pydefect 0.10.1 for the correction", "known_error": "This sort of defect wasn't checked systematically, but donors' levels deeper than 0.1 eV were 0.3 eV from measured ones on average, and anion vacancies' 0.5 eV."}, "notes": ["Charges from +4 to −2 were calculated, in a supercell of 64 atoms whose images lie 11.8 Å apart. There, at one mean-value k-point, away from Γ, VASP relaxed 30 defect structures with PBEsol, and then, with r²SCAN, the best at each charge that the defect held. A relaxation stops, often at its first step in the second functional, once it is predicted to gain under 4 meV more in the first or 8 meV in the second, and that gain is counted. One that runs out of steps may have up to 50 meV left. The size correction (after Kumagai and Oba) uses a static permittivity of 22 to 34 by axis.", "At a charge of 0 or above, the vacancy's holes can bond the anions around it in many ways. So further starting structures brought those anions together, or moved one towards the empty site. The most promising new structures, if any, were also relaxed in r²SCAN, and count where it finds them clearly lower. A still lower one isn't ruled out.", "Each charge's spin was chosen at a k-point that splits degenerate levels, and in PBEsol unless another came close there, so a higher one may be the true one. Only the nearest neighbours are listed, so longer bonds may be left out.", "The remaining notes are on the crystal's structure and ground state.", "The gap in r²SCAN is typically 20 to 30% too narrow, by our tests."], "caution": "Some of these results are doubtful; see the notes after them.", "structure": {"origin_choice": 2, "cell": {"a": 4.17, "c": 8.404}, "sites": [["Ba", "2c", 0.25, 0.25, 0.3481], ["Zr", "2c", 0.25, 0.25, 0.9124], ["N", "2a", 0.75, 0.25, 0], ["N", "2c", 0.25, 0.25, 0.6755]], "relaxed_in": "r²SCAN", "starting_structure": "a calculated one from the Materials Project"}, "values": {"host_band_gap_eV": 2.07, "stable_charges": null, "transition_levels": [{"charges": "+2/-2", "above_valence_band_eV": null, "below_conduction_band_eV": null}]}, "ground_state": {"method": "r²SCAN", "program": "our DFT code", "energy_above_hull_meV_per_atom": 0, "magnetic_order": "none"}, "notes_on_the_results": {"notes": ["VASP then ran HSE06 on eight of the defect's structures and on the perfect cell, with the atoms held. Those are the states that were stable in r²SCAN or might become so, and the hybrid hasn't tested any other charge. The valence-band top is the perfect cell's highest level, moved by r²SCAN's step from its k-point to the true top, and the gap of 2.1 eV is HSE06's by our DFT code.", "As the Fermi level rises through the gap, the defect's charge seems to go from +2 to −2. (+2/−2) isn't settled: at a charge of 0, a further hole may well be held like the one before it, but this method can't show by how much. The charge of +2 may not be stable at all, since the state at a charge of 0 may lie lower.", "Counting from the valence-band top, the study from r²SCAN's energies, in the same gap, has (+2/−2) unsettled at 0.51 eV. Not all of that study's levels are settled.", "At a charge of −2, its 5 nearest N (at first 2.75 to 2.96 Å away) move about 0.2 Å outwards. At a charge of +2, with two unpaired electrons and 80% of the atoms' spin on two N, one N atom nearby moves 1.5 Å, and then has 1 N at 1.28 Å, while one other N atom moves 1.4 Å towards the site.", "At a charge of +3, HSE06 leaves a force of 3.9 eV/Å, net of any in the perfect cell, on an atom of a localised state that misses being stable by 0.22 eV, so that state might gain up to some tenths of an eV by relaxing.", "These further numbers aren't settled. By HSE06's own states, at +4, +3, +2, +1, 0, −1 and −2, (0/−1) lies 0.04 eV inside the valence band, and (+2/−2) lies 0.53 eV above the valence-band top.", "The remaining notes are on the crystal's structure and ground state.", "Learned potentials relaxed some other structures of this formula and put them higher, and DFT didn't calculate them, so one may still be lower."]}, "run_times": {"this_property": ["Our DFT code, r²SCAN single point (8 atoms, 64 k-points): 3 s on 4 vCPUs (Intel Xeon 6975P-C).", "Our DFT code, HSE06 single point with band energies (8 atoms, 128 k-points, bands at 1 k-point): 24 s on 16 vCPUs (AMD EPYC).", "Our DFT code, r²SCAN single point with band energies (8 atoms, 128 k-points, bands at 4 k-points): 4 s on 4 vCPUs (Intel Xeon 6975P-C).", "Our DFT code, r²SCAN DFPT Γ-point phonons, permittivity and Born charges with their ground state (8 atoms, 144 k-points, further k-points of its own for the field's response): 68 s on 4 vCPUs (Intel Xeon 6975P-C).", "pydefect, finite-size charge corrections, 41 runs: 2 to 4 s each on 4 vCPUs, summing to 1.8 min.", "Its runs, timed or not, include those on the perfect crystal, and the semilocal search for the defect's structures."]}}